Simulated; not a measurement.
{"material": "P6₂22 TaGe₂(10-10) on P2₁3 PtAl(110)", "family": "joints between two conductors", "design": {"substrate": "PtAl", "film": "TaGe2", "fit": 1}, "method": "One abrupt interface between two stoichiometric slabs in vacuum, at 0 K, with the film strained to the substrate. Indices are on the axes of each space group's standard setting. Each crystal was relaxed beforehand in r²SCAN+rVV10 in VASP. The learned potential PET-MAD ranked its faces and endings, and with D3 chose the arrangement, and but for magnetic metals and some other magnets set the film's thinning and inner displacements and each slab's far face, which DFT holds as they are. r²SCAN+rVV10 in our DFT code (PAW, 480 eV, dipole correction) relaxed up to 6 Å on each side of the interface, and the same atoms of each slab alone, for up to three pairs of endings. The values are those of the pair with the highest work of separation less the cost of its two cuts, which is the potential's less what the bare slabs gain in DFT.", "check_against_measurements": {"summary": "The works were compared with published values for 30 pairs. The 6 pairs of solid elements, whose values rest on estimated surface energies, were 0.27 J/m² off (root mean square), but the 24 of a metal on a carbide, nitride or boride, mostly measured as liquid drops and then raised by 28% (the median by which the solid metals' calculated surface energies exceed their liquids' measured surface tensions), were 1.3 J/m² too high on average, and their differences hardly beat predicting none (1.15 against 1.26 J/m²). The work functions of 41 faces, nearly all of elements, were 0.31 eV off, and 0.11 eV too low on average. Works between other compounds, and the distance, are unchecked. About a fifth of the library was added after this comparison: most of its magnets, ordered alloys and semimetals, every crystal of over 24 atoms, and those with Pr, Nd or a noble gas.", "properties": {"work of separation": {"bar": "missed, with an error in a change of 1.18 J/m², against a bar of 0.45 and 1.44 for predicting no change", "least_change_taken_as_resolved": "1.45 J/m²"}, "contact potential": {"bar": "missed, with an error in a change of 0.41 eV, against a bar of 0.30 and 0.82 for predicting no change", "least_change_taken_as_resolved": "0.45 eV"}}}, "warnings": ["Nothing tests how far the two crystals would react in time, or whether this interface could be grown. Other faces, endings or oxygen contents can give very different values."], "substrate": {"formula": "PtAl", "space_group": "P2_13", "lattice_lengths_A": [4.869, 4.869, 4.869], "face": "(110)", "cells_in_the_ending": 1, "outer_planes_before_relaxing": "PtAl, Pt at 0.7 Å, Pt at 1.1 Å, PtAl at 1.7 Å", "on_the_relaxed_bare_face": "each element's outermost atom lies at a depth of 0.0 Å for Al and 0.2 Å for Pt", "bare_work_function_eV": 4.84}, "film": {"formula": "TaGe2", "space_group": "P6_222", "lattice_lengths_A": [4.948, 4.948, 6.731], "face": "(10-10)", "cells_in_the_ending": 1, "outer_planes_before_relaxing": "Ta, Ge₂ at 0.7 Å, Ge at 1.4 Å, Ta₂ at 2.1 Å", "on_the_relaxed_bare_face": "each element's outermost atom lies at a depth of 0.0 Å for Ta and 0.1 Å for Ge", "note": "The lattice lengths are the unstrained crystal's, and the bare levels the strained film's.", "bare_work_function_eV": 3.99}, "fit": "1 cell of TaGe₂(10-10) on 1 of PtAl(110), with [1-210] along [001], in 33.5 Å² and 59 atoms; the film is strained by +2.3% and −1.6% in the plane and −0.1% along its normal", "values": {"work_of_separation_J_per_m2": 3.61, "shortest_distance_across_A": 2.52, "contact_potential_eV": -0.85}, "standard_errors": {}, "definitions": {"work_of_separation_J_per_m2": "The energy to part the interface into two relaxed slabs, with the film still strained.", "shortest_distance_across_A": "The shortest distance between an atom of the substrate and one of the film.", "contact_potential_eV": "The film's work function less the substrate's, on the bare faces that join."}, "search": ["the learned potential PET-MAD, with D3's dispersion, relaxed 96 placings of 6 pairs of endings, and has a work of separation of 3.88 J/m² for this one", "PtAl ends, before relaxing and in one cell of its face, in PtAl, Pt at 0.7 Å, Pt at 1.1 Å, PtAl at 1.7 Å", "TaGe₂ ends, before relaxing and in one cell of its face, in Ta, Ge₂ at 0.7 Å, Ge at 1.4 Å, Ta₂ at 2.1 Å", "TaGe₂ is chiral, and the search may have laid it in either hand"], "other_endings": ["in the same DFT with PtAl ending in Pt, PtAl at 0.7 Å, Al at 1.3 Å, Al at 1.7 Å, which ranks 0.12 J/m² behind: contact potential −0.91 eV and work of separation 3.39 J/m², with a bare work function of 4.90 eV for PtAl and Ge–Pt nearest across (its joined cell's furthest atom, of Ta, moved 0.37 Å)", "in the same DFT with PtAl ending in Al, PtAl at 0.6 Å, Pt at 1.3 Å, Pt at 1.7 Å, which ranks 0.25 J/m² behind: contact potential −0.75 eV and work of separation 3.15 J/m², with a bare work function of 4.74 eV for PtAl and Ge–Al nearest across (its joined cell's furthest atom, of Ta, moved 0.29 Å)"], "bonding": "shortest distance across 2.52 Å (Ge–Pt, the film's atom first); contacts within 1.17 times their covalent radii and 0.7 Å of both atoms' shortest: Ge–Pt 11.9 per nm² at 2.52–2.81 Å, Ge–Al 6.0 per nm² at 2.59–2.78 Å, Ta–Pt 11.9 per nm² at 2.73–2.92 Å, Ta–Al 8.9 per nm² at 3.07–3.23 Å", "structure": {"cell_A": [[4.869, 0.0, 0.0], [0.0, 6.886, 0.0], [0.0, 0.0, 40.32]], "symbols": "Al Al Pt Al Pt Pt Pt Al Al Al Pt Al Pt Pt Pt Al Al Al Pt Al Pt Pt Pt Al Al Al Pt Al Pt Pt Pt Al Ge Ge Ge Ta Ta Ge Ge Ge Ta Ge Ge Ge Ta Ta Ge Ge Ge Ta Ge Ge Ge Ta Ta Ge Ge Ge Ta", "substrate_atoms": 32, "positions_from_the_learned_potential_A": [[0.18, 1.62, 7.23], [2.87, 6.82, 7.55], [0.45, 6.19, 8.02], [1.9, 4.1, 8.15], [4.3, 3.48, 8.59], [1.96, 1.75, 9.11], [2.9, 5.83, 9.87], [4.38, 1.11, 9.86], [0.44, 5.16, 10.47], [2.92, 3.44, 10.86], [0.47, 2.8, 11.53], [1.96, 0.66, 11.54], [4.4, 0.01, 12.2], [1.97, 5.16, 12.59], [2.9, 2.38, 13.25], [4.41, 4.52, 13.25], [0.46, 1.72, 13.9], [2.89, 0.0, 14.32], [0.46, 6.22, 14.97], [1.97, 4.1, 14.95], [4.41, 3.43, 15.61], [1.95, 1.71, 16.03], [2.91, 5.85, 16.69], [4.39, 1.06, 16.71], [0.43, 5.17, 17.32], [2.88, 3.44, 17.64], [0.46, 2.73, 18.41], [1.93, 0.62, 18.48], [4.37, 0.0, 19.22], [1.95, 5.14, 19.31], [2.97, 2.42, 19.94], [4.42, 4.51, 20.08], [4.05, 6.49, 33.08], [2.07, 4.07, 33.09], [0.62, 1.84, 32.45], [1.77, 6.46, 31.67], [4.34, 4.1, 31.66], [3.06, 1.84, 31.14], [1.88, 4.11, 30.3], [4.23, 6.45, 30.3], [0.62, 1.84, 29.54], [1.86, 6.42, 28.9], [4.25, 4.14, 28.89], [3.05, 1.84, 28.24], [4.27, 6.42, 27.45], [1.84, 4.14, 27.45], [0.62, 1.84, 26.71], [4.3, 4.13, 26.02], [1.81, 6.43, 26.03], [3.05, 1.85, 25.34], [4.3, 6.43, 24.65], [1.83, 4.13, 24.62], [0.61, 1.86, 23.97], [1.84, 6.44, 23.29], [4.29, 4.14, 23.15], [3.01, 1.78, 22.44], [1.81, 4.3, 21.69], [4.34, 6.48, 21.82], [0.57, 1.88, 21.14]], "relaxed_positions_A": [[0.18, 1.62, 7.23], [2.87, 6.82, 7.55], [0.45, 6.19, 8.02], [1.9, 4.1, 8.15], [4.3, 3.48, 8.59], [1.96, 1.75, 9.11], [2.9, 5.83, 9.87], [4.38, 1.11, 9.86], [0.44, 5.16, 10.47], [2.92, 3.44, 10.86], [0.47, 2.8, 11.53], [1.96, 0.66, 11.54], [4.4, 0.01, 12.2], [1.97, 5.16, 12.59], [2.9, 2.38, 13.25], [4.41, 4.52, 13.25], [0.46, 1.72, 13.9], [2.89, 0.0, 14.32], [0.46, 6.24, 14.98], [1.97, 4.09, 14.96], [4.41, 3.43, 15.6], [1.95, 1.7, 16.06], [2.9, 5.84, 16.69], [4.39, 1.06, 16.72], [0.43, 5.17, 17.34], [2.88, 3.45, 17.67], [0.44, 2.74, 18.4], [1.97, 0.63, 18.52], [4.4, 0.01, 19.21], [1.98, 5.15, 19.33], [2.95, 2.45, 19.99], [4.43, 4.5, 20.05], [4.02, 6.49, 33.11], [2.05, 4.07, 33.12], [0.59, 1.84, 32.48], [1.74, 6.46, 31.7], [4.31, 4.1, 31.7], [3.03, 1.84, 31.18], [1.85, 4.11, 30.34], [4.2, 6.45, 30.33], [0.59, 1.84, 29.57], [1.83, 6.42, 28.93], [4.22, 4.14, 28.93], [3.02, 1.84, 28.28], [4.24, 6.42, 27.49], [1.81, 4.14, 27.49], [0.59, 1.84, 26.74], [4.27, 4.14, 26.04], [1.79, 6.42, 26.06], [3.03, 1.84, 25.37], [4.28, 6.42, 24.66], [1.79, 4.12, 24.62], [0.6, 1.86, 24.0], [1.82, 6.46, 23.32], [4.27, 4.11, 23.15], [3.02, 1.77, 22.46], [1.79, 4.34, 21.71], [4.39, 6.42, 21.79], [0.57, 1.83, 21.17]], "largest_force_eV_per_A": 0.025}, "run_times": ["structure search with the learned potential PET-MAD and D3 (59 atoms): 142 s on 16 vCPUs (Intel Xeon).", "r²SCAN+rVV10 relaxation of a slab in our DFT code, 7 runs (27 to 59 atoms): 60 to 155 s each on 16 vCPUs (AMD EPYC, Intel Xeon).", "r²SCAN+rVV10 single point of a slab in our DFT code, 7 runs (27 to 59 atoms): 53 to 324 s each on 16 vCPUs (AMD EPYC, Intel Xeon)."]}